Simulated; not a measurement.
{"formula": "CaS3O10", "space_group": "P2_1/c", "property": "band gap under pressure", "method": {"name": "r²SCAN, from cells of slightly less and more volume with the shape and atoms relaxed, at 0 K", "program": "dft", "known_error": "In our tests of r²SCAN on nine mostly stiff crystals without moments, the gap's dE/d ln V was on average 1.0 eV from the measured one and its dE/dP 7 meV per GPa, though a soft crystal's error per GPa can be many times that."}, "notes": ["The remaining notes are on the crystal's structure and ground state.", "The gap in r²SCAN is typically 20 to 30% too narrow, by our tests."], "values": {"gap_slope_with_pressure_meV_per_GPa": 60.4, "gap_slope_with_log_volume_eV": -1.88, "least_direct_gap_slope_with_log_volume_eV": -1.83, "hydrostatic_bulk_modulus_GPa": 31.1}, "structure": {"cell": {"a": 8.425, "b": 9.075, "c": 12.935, "beta": 128.83}, "sites": [["Ca", "4e", 0.2259, 0.2253, 0.0228], ["S", "4e", 0.0556, 0.0763, 0.2128], ["S", "4e", 0.2961, 0.612, 0.1388], ["S", "4e", 0.3533, 0.6645, 0.502], ["O", "4e", 0.0078, 0.5759, 0.6728], ["O", "4e", 0.0918, 0.6552, 0.0795], ["O", "4e", 0.1182, 0.1609, 0.1497], ["O", "4e", 0.1646, 0.1045, 0.3511], ["O", "4e", 0.1784, 0.6497, 0.3488], ["O", "4e", 0.3196, 0.5644, 0.5716], ["O", "4e", 0.328, 0.0423, 0.6338], ["O", "4e", 0.3299, 0.6721, 0.0273], ["O", "4e", 0.4526, 0.6863, 0.26], ["O", "4e", 0.4608, 0.1578, 0.9793]], "relaxed_in": "r²SCAN", "starting_structure": "a calculated one from the Materials Project"}, "ground_state": {"method": "r²SCAN", "program": "dft", "energy_above_hull_meV_per_atom": 0, "band_gap_eV": 5.98, "magnetic_order": "none"}, "notes_on_the_results": {"notes": ["With 2% less and more volume (steps of 0.02 in ln V), and the shape and atoms relaxed, the pressure changes by +0.65 and −0.59 GPa, which is a bulk modulus of 31.1 GPa. Each 1% of volume changes a by 0.35%, b by 0.26% and c by 0.32%, and the angles too.", "The r²SCAN gap changes by +39 meV when squeezed and by −36 meV when stretched, so dE/d ln V is −1.88 eV and dE/dP is 60.4 meV per GPa.", "The least direct gap changes by +39 meV when squeezed and by −35 meV when stretched, so its dE/d ln V is −1.83 eV and its dE/dP is 58.9 meV per GPa."]}, "run_times": {"this_property": ["r²SCAN relaxation in a fixed cell, 9 runs (56 atoms, 54 k-points): from 65 s (5 steps) to 2.1 min (10 steps) on 16 vCPUs (AMD EPYC), summing to 14 min.", "r²SCAN single point with band energies, 3 runs (56 atoms): from 38 s (16 k-points, bands at 47 k-points) to 51 s (12 k-points, bands at 48 k-points) on 16 vCPUs (AMD EPYC), summing to 2.2 min.", "Together these used 4.3 vCPU-hours."]}}